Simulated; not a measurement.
{"subject": "A step of wet etching: the Si–O bond of Si(OH)F₂–OSiH₃, attacked in water by HF, with 1 further water molecule", "context": "The cluster is a free molecule that stands for one site of SiO₂, with no lattice to hold it. The etchant is met in dilute HF. Clusters and etchants are crossed systematically, so this needn't be a workable etch, and one step's rate isn't a film's etch rate.", "cluster_smiles": "O[Si:1](F)(F)[O:2][SiH3]", "etchant_smiles": "[FH:3]", "numbered_atoms": "1 is the centre, 2 leaves it, and 3 or an atom like it attacks. Protons on N, O, S and halogens are free to move, so the names are of the starting forms.", "total_charge": 0, "method": {"search": "A learned potential (OrbMol-v2), with a correction for the solvent that we fitted to DFT, searched at random for the complexes, intermediates and saddles, with protons passing directly or by way of the other molecules. It kept only paths on which the named etchant breaks the named bond, though a water may bind the centre too, and which leave the cluster's other bonds whole. So an attack by another of the molecules, on another bond or on a capping group may be faster. Most of that search ran on a quicker network that we taught to copy the potential, which then refined the lowest. All structures are closed shells, so no path by way of radicals, or of the solid's own electrons and holes, was searched.", "structures_and_vibrations": "B3LYP-D4 in PySCF, in a C-PCM continuum of water with SMD's radii (but at least 2 Å for metals), then converged the lowest candidates, followed each saddle downhill to both its ends by relaxations in short steps, and gave the vibrations, by differences of its forces. Its basis is def2-SVP on H to F, and def2-TZVP on heavier atoms without the main groups' f functions, with diffuse functions on N, chalcogens and halogens. Every structure, vibration and energy here is from DFT or beyond. ", "energies": "Final energies are single points by PySCF, in the def2-TZVPD basis with density fitting, in SMD's continuum of water at 25 °C, with SMD18's radii for Br and I and at least 2 Å for each metal. Elements past Kr have def2's scalar-relativistic core potentials, and there is no other relativity, no spin–orbit coupling and no counterpoise correction. The second continuum is C-PCM, with 1.2 times the van der Waals radii (1.32 Å for H, and at least 2.4 Å for metals) and no surface tensions. The values in a vacuum are on the same structures. There most ions with two or more negative charges don't bind their last electrons, which only the basis holds in. CCSD(T) is a composite estimate of its basis limit in a vacuum, with ωB97M-V's solvation energy added: Hartree–Fock in quadruple zeta, MP2's correlation extrapolated from triple and quadruple zeta (both by PySCF), and Psi4's DLPNO-CCSD(T) less its local MP2 in triple zeta, with its normal cut-offs, but for a tight one on pairs and looser ones on triples. The bases are jun-cc-pV(n+d)Z for H, B to F and Al to Cl, cc-pwCVnZ for the d block, and aug-cc-pwCVnZ less its highest diffuse shell for the heavier p block, with core potentials from Cu on. The d block's outer cores and the heavier p block's d shells are correlated, and other cores are frozen. On 14 small reactions of ours, the local approximation was 0.014 eV (0.6% of their mean size) from canonical CCSD(T) on average, and at most 0.04 eV (3%), and bound every complex a little too weakly.", "charges_and_bond_orders": "Charges, Wiberg's bond orders (both in intrinsic atomic orbitals) and frontier levels are ωB97M-V's in SMD. Atoms are numbered by their lines in that point's own structure, and angles are in degrees.", "free_energies": "A free energy adds to each method's energy the zero-point and thermal terms of a rigid rotor and harmonic oscillator, with Grimme's free-rotor entropy for soft modes, at 1 mol/L. Each state is the lowest arrangement that was found for it, with no symmetry number or entropy of conformers, so values are for one bond. Changes of conformer and of hydrogen bonds, the moves of protons away from an intermediate's centre or within the reactants' and products' complexes, and a metal's uptake of water are all taken to be fast.", "barriers_and_rates": "The barrier is the largest rise in free energy along the path, from the separate reactants, their complex, or any intermediate that is reached before that rise's top. B3LYP-D4, with estimated thermal terms, judges which minima off the path are so reached. But where such a minimum seemed deep enough to raise the barrier, and its way in lay within about 30 kJ/mol of that top, ωB97M-V at 25 °C settles it for all methods. Every method's barrier is along the path that is lowest by ωB97M-V, which needn't be its own lowest. Rates are Eyring's, with no tunnelling or recrossing. The continuum is that of pure water at 25 °C at every temperature, which is a rough stand-in for a hot or concentrated bath, and its own entropy is counted in the energy. Bringing molecules together costs a gas's entropy here, so a barrier from the separate reactants probably grows too fast with temperature, by roughly 15 kJ/mol in 100 K, and these rates give no reliable activation energy."}, "known_errors": "These calculations missed their check against measurements, in every method. On 31 measured rates of molecules in water, ωB97M-V's barriers are 13 kJ/mol (17%) off on average, which is over a hundredfold in rate. It orders 49 of 53 clearly different pairs of molecules' rates rightly, but its differences are about as far off as the measured ones are large. Against 19 etch rates of Si, Ge and their compounds, each taken as one site's barrier, it's 27 kJ/mol (30%) off, and orders only 16 of 21 clear pairs rightly, so it doesn't predict selectivities. Its 22 activation energies are 30 kJ/mol (51%) too low on average. No molecule tested an oxidation, fluoride's attack on Si, or any bond of Si or Ge but Si–O, and nothing tested HfO₂, ZrO₂, a low-k film or any III–V compound but AlN. For Si–O bonds, ωB97M-V's barriers are 13 kJ/mol (19%) too high on average for four methylsiloxanes with H₃O⁺ and OH⁻, but 30 (30%) too low against six etch rates of silica. In our own tests, three new searches in place of the one, with an earlier and less thorough way of following them up, moved 102 barriers by 4 kJ/mol (6%) on average, 13 of them by over 10, and by at most 26. Converging and vibrating the structures again in a triple-zeta basis on every atom moved 21 smaller cases' barriers by 1.2 kJ/mol (1.4%) on average, and by at most 4. The forces leave out the grid's response. Adding it, on a finer grid, moved 34 structures' free energies by 0.3 kJ/mol on average (0.4% of a typical barrier), and by at most 3.", "separate_reactants": {"about": "The zero of every level is the cluster alone at 1 mol/L, and the etchant together with its waters at 1 mol/L, each in the continuum.", "cluster": {"centre": "Si2", "centre's_charge": 2.09, "centre's_neighbours": [{"atoms": "Si2–O5", "group": "O(Si), which leaves", "length_ang": 1.585, "bond_order": 0.78, "charge": -1.02, "hydrogen_bonds_accepted": 0}, {"atoms": "Si2–O1", "group": "OH", "length_ang": 1.609, "bond_order": 0.79, "charge": -0.91, "hydrogen_bonds_accepted": 0, "angle_from_the_leaving_atom": 111}, {"atoms": "Si2–F3", "group": "F", "length_ang": 1.598, "bond_order": 0.64, "charge": -0.58, "hydrogen_bonds_accepted": 0, "angle_from_the_leaving_atom": 110}, {"atoms": "Si2–F4", "group": "F", "length_ang": 1.598, "bond_order": 0.64, "charge": -0.58, "hydrogen_bonds_accepted": 0, "angle_from_the_leaving_atom": 110}], "highest_filled_eV": -11.554, "lowest_empty_eV": 0.622, "imaginary_modes_counted_as_real_per_cm": ["61i"]}, "etchant_with_its_waters": {"molecules": "HF + H₂O", "highest_filled_eV": -12.33}}, "mechanism": "associative: the centre takes a new group, and the bond breaks afterwards", "lowest_path_found": [{"point": "the reactants' complex", "molecules": "Si₂H₄O₂F₂ + HF + H₂O", "free_energy_at_25_C_kJ_per_mol": {"ωB97M-V": 21.5, "PBE0-D3(BJ)": 19.9, "r²SCAN-D4": 16.4, "LC-ωPBE-D3(BJ)": 23.1, "CCSD(T)": 24.2, "ωB97M-V in C-PCM": 23.4}, "energy_without_thermal_terms_by_ωB97M-V_kJ_per_mol": -22.0, "centre": "Si2", "centre's_charge": 2.07, "centre's_neighbours": [{"atoms": "Si2–O5", "group": "O(Si), which leaves", "length_ang": 1.59, "bond_order": 0.77, "charge": -1.02, "hydrogen_bonds_accepted": 0}, {"atoms": "Si2–O1", "group": "OH", "length_ang": 1.605, "bond_order": 0.81, "charge": -0.92, "hydrogen_bonds_accepted": 0, "angle_from_the_leaving_atom": 116}, {"atoms": "Si2–F3", "group": "F", "length_ang": 1.596, "bond_order": 0.64, "charge": -0.58, "hydrogen_bonds_accepted": 0, "angle_from_the_leaving_atom": 109}, {"atoms": "Si2–F4", "group": "F", "length_ang": 1.601, "bond_order": 0.63, "charge": -0.58, "hydrogen_bonds_accepted": 0, "angle_from_the_leaving_atom": 109}], "imaginary_modes_counted_as_real_per_cm": ["20i"]}, {"point": "saddle 1", "what": "Between the two ends of its descents, Si2–F7 forms and H13 moves from F7 to O8.", "unstable_mode_per_cm": "214i", "that_mode_mostly_changes": ["Si2–F7", "F7–H13", "O8–H13"], "free_energy_at_25_C_kJ_per_mol": {"ωB97M-V": 39.8, "PBE0-D3(BJ)": 44.1, "r²SCAN-D4": 33.5, "LC-ωPBE-D3(BJ)": 43.6, "CCSD(T)": 51.5, "ωB97M-V in C-PCM": 55.0}, "energy_without_thermal_terms_by_ωB97M-V_kJ_per_mol": -10.2, "centre": "Si2", "centre's_charge": 2.02, "centre's_neighbours": [{"atoms": "Si2–O5", "group": "O(Si), which leaves", "length_ang": 1.622, "bond_order": 0.73, "charge": -1.02, "hydrogen_bonds_accepted": 0}, {"atoms": "Si2–O1", "group": "OH", "length_ang": 1.634, "bond_order": 0.76, "charge": -0.91, "hydrogen_bonds_accepted": 0, "angle_from_the_leaving_atom": 122}, {"atoms": "Si2–F3", "group": "F", "length_ang": 1.616, "bond_order": 0.61, "charge": -0.59, "hydrogen_bonds_accepted": 0, "angle_from_the_leaving_atom": 115}, {"atoms": "Si2–F4", "group": "F", "length_ang": 1.64, "bond_order": 0.57, "charge": -0.62, "hydrogen_bonds_accepted": 0, "angle_from_the_leaving_atom": 98}, {"atoms": "Si2–F7", "group": "F", "length_ang": 2.081, "bond_order": 0.25, "charge": -0.56, "hydrogen_bonds_accepted": 1, "angle_from_the_leaving_atom": 85}], "other_changing_bonds": [{"atoms": "F7–H13", "length_ang": 1.21, "bond_order": 0.34}, {"atoms": "O8–H13", "length_ang": 1.143, "bond_order": 0.47}]}, {"point": "intermediate 1", "what": "an adduct", "molecules": "Si₂H₄O₂F₃⁻ + H₃O⁺", "free_energy_at_25_C_kJ_per_mol": {"ωB97M-V": 38.9, "PBE0-D3(BJ)": 43.2, "r²SCAN-D4": 32.3, "LC-ωPBE-D3(BJ)": 42.0, "CCSD(T)": 48.0, "ωB97M-V in C-PCM": 55.3}, "energy_without_thermal_terms_by_ωB97M-V_kJ_per_mol": -17.6, "centre": "Si2", "centre's_charge": 2.01, "centre's_neighbours": [{"atoms": "Si2–O5", "group": "O(Si), which leaves", "length_ang": 1.709, "bond_order": 0.59, "charge": -0.95, "hydrogen_bonds_accepted": 1}, {"atoms": "Si2–O1", "group": "OH", "length_ang": 1.656, "bond_order": 0.74, "charge": -0.92, "hydrogen_bonds_accepted": 0, "angle_from_the_leaving_atom": 123}, {"atoms": "Si2–F3", "group": "F", "length_ang": 1.71, "bond_order": 0.49, "charge": -0.63, "hydrogen_bonds_accepted": 0, "angle_from_the_leaving_atom": 89}, {"atoms": "Si2–F4", "group": "F", "length_ang": 1.635, "bond_order": 0.6, "charge": -0.6, "hydrogen_bonds_accepted": 0, "angle_from_the_leaving_atom": 117}, {"atoms": "Si2–F7", "group": "F", "length_ang": 1.689, "bond_order": 0.51, "charge": -0.64, "hydrogen_bonds_accepted": 0, "angle_from_the_leaving_atom": 89}]}, {"point": "saddle 2", "what": "Between the two ends of its descents, H9 moves from O8 to O1.", "unstable_mode_per_cm": "78i", "that_mode_mostly_changes": ["O1–H9"], "free_energy_at_25_C_kJ_per_mol": {"ωB97M-V": 42.1, "PBE0-D3(BJ)": 48.8, "r²SCAN-D4": 37.7, "LC-ωPBE-D3(BJ)": 47.3, "CCSD(T)": 51.2, "ωB97M-V in C-PCM": 60.1}, "energy_without_thermal_terms_by_ωB97M-V_kJ_per_mol": -12.3, "centre": "Si2", "centre's_charge": 2.0, "centre's_neighbours": [{"atoms": "Si2–O5", "group": "O(Si), which leaves", "length_ang": 1.647, "bond_order": 0.69, "charge": -1.03, "hydrogen_bonds_accepted": 0}, {"atoms": "Si2–O1", "group": "OH", "length_ang": 1.66, "bond_order": 0.73, "charge": -0.92, "hydrogen_bonds_accepted": 0, "angle_from_the_leaving_atom": 122}, {"atoms": "Si2–F3", "group": "F", "length_ang": 1.781, "bond_order": 0.41, "charge": -0.57, "hydrogen_bonds_accepted": 1, "angle_from_the_leaving_atom": 89}, {"atoms": "Si2–F4", "group": "F", "length_ang": 1.699, "bond_order": 0.51, "charge": -0.64, "hydrogen_bonds_accepted": 0, "angle_from_the_leaving_atom": 94}, {"atoms": "Si2–F7", "group": "F", "length_ang": 1.633, "bond_order": 0.6, "charge": -0.6, "hydrogen_bonds_accepted": 0, "angle_from_the_leaving_atom": 117}], "other_changing_bonds": [{"atoms": "O1–H9", "length_ang": 2.521, "bond_order": 0}]}, {"point": "intermediate 2", "what": "an adduct", "molecules": "Si₂H₅O₂F₃ + H₂O", "free_energy_at_25_C_kJ_per_mol": {"ωB97M-V": 11.2, "PBE0-D3(BJ)": 15.5, "r²SCAN-D4": 7.6, "LC-ωPBE-D3(BJ)": 15.1, "CCSD(T)": 15.8, "ωB97M-V in C-PCM": 16.1}, "energy_without_thermal_terms_by_ωB97M-V_kJ_per_mol": -40.8, "centre": "Si2", "centre's_charge": 2.04, "centre's_neighbours": [{"atoms": "Si2–O5", "group": "O(Si), which leaves", "length_ang": 1.63, "bond_order": 0.71, "charge": -1.03, "hydrogen_bonds_accepted": 0}, {"atoms": "Si2–O1", "group": "OH₂", "length_ang": 1.887, "bond_order": 0.41, "charge": -0.7, "hydrogen_bonds_accepted": 0, "angle_from_the_leaving_atom": 86}, {"atoms": "Si2–F3", "group": "F", "length_ang": 1.621, "bond_order": 0.61, "charge": -0.59, "hydrogen_bonds_accepted": 0, "angle_from_the_leaving_atom": 120}, {"atoms": "Si2–F4", "group": "F", "length_ang": 1.62, "bond_order": 0.61, "charge": -0.59, "hydrogen_bonds_accepted": 0, "angle_from_the_leaving_atom": 124}, {"atoms": "Si2–F7", "group": "F", "length_ang": 1.669, "bond_order": 0.55, "charge": -0.62, "hydrogen_bonds_accepted": 0, "angle_from_the_leaving_atom": 95}]}, {"point": "saddle 3", "what": "Between the two ends of its descents, H13 moves from O8 to O5 and H15 moves from O1 to O8.", "unstable_mode_per_cm": "122i", "that_mode_mostly_changes": ["O5–H13"], "free_energy_at_25_C_kJ_per_mol": {"ωB97M-V": 50.4, "PBE0-D3(BJ)": 52.5, "r²SCAN-D4": 41.5, "LC-ωPBE-D3(BJ)": 53.1, "CCSD(T)": 58.9, "ωB97M-V in C-PCM": 61.3}, "energy_without_thermal_terms_by_ωB97M-V_kJ_per_mol": -6.4, "centre": "Si2", "centre's_charge": 2.02, "centre's_neighbours": [{"atoms": "Si2–O5", "group": "O(Si), which leaves", "length_ang": 1.73, "bond_order": 0.58, "charge": -1.03, "hydrogen_bonds_accepted": 1}, {"atoms": "Si2–O1", "group": "OH", "length_ang": 1.697, "bond_order": 0.63, "charge": -0.82, "hydrogen_bonds_accepted": 1, "angle_from_the_leaving_atom": 89}, {"atoms": "Si2–F3", "group": "F", "length_ang": 1.636, "bond_order": 0.59, "charge": -0.6, "hydrogen_bonds_accepted": 0, "angle_from_the_leaving_atom": 92}, {"atoms": "Si2–F4", "group": "F", "length_ang": 1.693, "bond_order": 0.53, "charge": -0.64, "hydrogen_bonds_accepted": 0, "angle_from_the_leaving_atom": 177}, {"atoms": "Si2–F7", "group": "F", "length_ang": 1.642, "bond_order": 0.59, "charge": -0.59, "hydrogen_bonds_accepted": 0, "angle_from_the_leaving_atom": 91}], "other_changing_bonds": [{"atoms": "O1–H15", "length_ang": 1.377, "bond_order": 0.27}, {"atoms": "O5–H13", "length_ang": 1.859, "bond_order": 0.07}, {"atoms": "O8–H15", "length_ang": 1.084, "bond_order": 0.55}]}, {"point": "intermediate 3", "what": "an adduct", "molecules": "Si₂H₅O₂F₃ + H₂O", "free_energy_at_25_C_kJ_per_mol": {"ωB97M-V": 25.9, "PBE0-D3(BJ)": 30.6, "r²SCAN-D4": 23.0, "LC-ωPBE-D3(BJ)": 29.5, "CCSD(T)": 31.6, "ωB97M-V in C-PCM": 29.1}, "energy_without_thermal_terms_by_ωB97M-V_kJ_per_mol": -27.6, "centre": "Si2", "centre's_charge": 2.04, "centre's_neighbours": [{"atoms": "Si2–O5", "group": "OH(Si), which leaves", "length_ang": 1.876, "bond_order": 0.4, "charge": -0.85, "hydrogen_bonds_accepted": 0}, {"atoms": "Si2–O1", "group": "OH", "length_ang": 1.644, "bond_order": 0.73, "charge": -0.9, "hydrogen_bonds_accepted": 0, "angle_from_the_leaving_atom": 85}, {"atoms": "Si2–F3", "group": "F", "length_ang": 1.622, "bond_order": 0.61, "charge": -0.59, "hydrogen_bonds_accepted": 0, "angle_from_the_leaving_atom": 87}, {"atoms": "Si2–F4", "group": "F", "length_ang": 1.621, "bond_order": 0.61, "charge": -0.59, "hydrogen_bonds_accepted": 0, "angle_from_the_leaving_atom": 87}, {"atoms": "Si2–F7", "group": "F", "length_ang": 1.665, "bond_order": 0.56, "charge": -0.63, "hydrogen_bonds_accepted": 0, "angle_from_the_leaving_atom": 180}]}, {"point": "saddle 4", "what": "Between the two ends of its descents, Si2–O5 breaks.", "unstable_mode_per_cm": "57i", "that_mode_mostly_changes": ["Si2–O5"], "free_energy_at_25_C_kJ_per_mol": {"ωB97M-V": 27.6, "PBE0-D3(BJ)": 32.9, "r²SCAN-D4": 24.6, "LC-ωPBE-D3(BJ)": 36.0, "CCSD(T)": 30.4, "ωB97M-V in C-PCM": 29.6}, "energy_without_thermal_terms_by_ωB97M-V_kJ_per_mol": -18.5, "centre": "Si2", "centre's_charge": 2.1, "centre's_neighbours": [{"atoms": "Si2–O5", "group": "OH(Si), which leaves", "length_ang": 2.485, "bond_order": 0.14, "charge": -0.89, "hydrogen_bonds_accepted": 0}, {"atoms": "Si2–O1", "group": "OH", "length_ang": 1.608, "bond_order": 0.81, "charge": -0.9, "hydrogen_bonds_accepted": 0, "angle_from_the_leaving_atom": 78}, {"atoms": "Si2–F3", "group": "F", "length_ang": 1.604, "bond_order": 0.62, "charge": -0.59, "hydrogen_bonds_accepted": 0, "angle_from_the_leaving_atom": 179}, {"atoms": "Si2–F4", "group": "F", "length_ang": 1.593, "bond_order": 0.64, "charge": -0.57, "hydrogen_bonds_accepted": 0, "angle_from_the_leaving_atom": 78}, {"atoms": "Si2–F7", "group": "F", "length_ang": 1.591, "bond_order": 0.65, "charge": -0.57, "hydrogen_bonds_accepted": 0, "angle_from_the_leaving_atom": 79}], "other_imaginary_modes_counted_as_real_per_cm": ["126i"]}, {"point": "the products' complex", "molecules": "SiHOF₃ + SiH₄O + H₂O", "free_energy_at_25_C_kJ_per_mol": {"ωB97M-V": 21.0, "PBE0-D3(BJ)": 23.1, "r²SCAN-D4": 16.1, "LC-ωPBE-D3(BJ)": 28.3, "CCSD(T)": 21.8, "ωB97M-V in C-PCM": 25.1}, "energy_without_thermal_terms_by_ωB97M-V_kJ_per_mol": -25.8, "centre": "Si2", "centre's_charge": 2.12, "centre's_neighbours": [{"atoms": "Si2–O5", "group": "OH(Si), which leaves", "length_ang": 3.191, "bond_order": 0.03, "charge": -0.92, "hydrogen_bonds_accepted": 0}, {"atoms": "Si2–O1", "group": "OH", "length_ang": 1.583, "bond_order": 0.86, "charge": -0.92, "hydrogen_bonds_accepted": 0}, {"atoms": "Si2–F3", "group": "F", "length_ang": 1.591, "bond_order": 0.65, "charge": -0.58, "hydrogen_bonds_accepted": 0}, {"atoms": "Si2–F4", "group": "F", "length_ang": 1.589, "bond_order": 0.65, "charge": -0.57, "hydrogen_bonds_accepted": 0}, {"atoms": "Si2–F7", "group": "F", "length_ang": 1.588, "bond_order": 0.65, "charge": -0.57, "hydrogen_bonds_accepted": 0}]}], "barrier": {"at_25_C_kJ_per_mol": {"ωB97M-V": 50.4, "PBE0-D3(BJ)": 52.5, "r²SCAN-D4": 41.5, "LC-ωPBE-D3(BJ)": 53.1, "CCSD(T)": 58.9, "ωB97M-V in C-PCM": 61.3}, "range_over_the_methods_kJ_per_mol": 19.8, "that_range_as_percent_of_ωB97M-V's_barrier": 39, "by_ωB97M-V_it_runs": "from the separate reactants to saddle 3", "its_parts_by_ωB97M-V_kJ_per_mol": {"energy_in_a_vacuum": 36.5, "the_continuum": -42.9, "zero_point_energy": 9.7, "thermal_enthalpy": -3.6, "minus_T_times_entropy": 50.6}, "the_same_rise_by_the_structures'_B3LYP-D4_kJ_per_mol": 60.9}, "rates": [{"celsius": 25, "barrier_by_ωB97M-V_kJ_per_mol": 50.4, "log10_of_the_rate_per_second_with_1_mol_per_L_of_etchant": {"ωB97M-V": 4.0, "PBE0-D3(BJ)": 3.6, "r²SCAN-D4": 5.5, "LC-ωPBE-D3(BJ)": 3.5, "CCSD(T)": 2.5, "ωB97M-V in C-PCM": 2.1}, "log10_of_the_dilute_rate_constant_from_the_separate_reactants_by_ωB97M-V_L_per_mol_s": 4.0}, {"celsius": 80, "barrier_by_ωB97M-V_kJ_per_mol": 59.7, "log10_of_the_rate_per_second_with_1_mol_per_L_of_etchant": {"ωB97M-V": 4.0, "PBE0-D3(BJ)": 3.7, "r²SCAN-D4": 5.3, "LC-ωPBE-D3(BJ)": 3.6, "CCSD(T)": 2.8, "ωB97M-V in C-PCM": 2.4}}], "net_reaction": {"about": "That bond's reaction with the neutral reagent, between separate molecules in the continuum with no explicit water, each at 1 mol/L but for water, which is pure. Against eight measured equilibria, ωB97M-V's net reactions are 28 kJ/mol (109%) too favourable for the four in which HF replaces a borate's OH, and 6 (47%) off on average for the rest. Against the NBS tables (Wagman et al., J. Phys. Chem. Ref. Data 11, Suppl. 2, 1982), ωB97M-V in SMD hydrates a lone HF 14 kJ/mol (43%) too weakly, and a water 4 kJ/mol (16%) too strongly, which by itself makes the side with HF too high.", "smiles": "F + O[Si](F)(F)O[SiH3] >> O[SiH3] + O[Si](F)(F)F", "free_energy_at_25_C_kJ_per_mol": {"ωB97M-V": -18.7, "PBE0-D3(BJ)": -17.5, "r²SCAN-D4": -22.7, "LC-ωPBE-D3(BJ)": -14.8, "CCSD(T)": -18.5, "ωB97M-V in C-PCM": -15.3}, "energy_without_thermal_terms_by_ωB97M-V_kJ_per_mol": -12.4}, "starts_in_the_search": 12169, "doubts": ["Some of these results are doubtful; see the notes after them."], "series": ["Si–OSiH₃, with OH or F on the centre, in which what changes is the number of F groups on the centre", "Si(OH)F₂–OSiH₃ with each etchant"], "structures_ang": {"the separate cluster": ["O -1.799 0.250 1.042", "Si -0.204 0.268 1.256", "F 0.288 1.692 1.790", "F 0.234 -0.749 2.408", "O 0.548 -0.094 -0.092", "Si 0.784 -0.392 -1.704", "H -2.414 0.453 1.764", "H -0.520 -0.711 -2.328", "H 1.712 -1.537 -1.819", "H 1.371 0.819 -2.318"], "the reactants' complex": ["O 0.773 1.852 1.269", "Si -0.408 1.831 0.182", "F -0.633 3.349 -0.256", "F -1.796 1.397 0.851", "O -0.149 0.944 -1.111", "Si -0.070 -0.386 -2.091", "F 1.682 -0.585 1.908", "O -0.268 -1.687 0.984", "H 1.194 1.009 1.560", "H 0.104 0.107 -3.476", "H 1.091 -1.213 -1.697", "H -1.327 -1.157 -1.979", "H 0.888 -1.102 1.548", "H -0.981 -1.769 1.639", "H -0.099 -2.590 0.669"], "saddle 1": ["O 1.594 0.010 2.172", "Si 0.198 -0.531 1.517", "F -1.150 0.325 1.763", "F -0.106 -1.650 2.677", "O 0.167 -1.520 0.232", "Si 0.384 -1.535 -1.407", "F 0.552 0.977 0.127", "O -1.171 2.193 -0.916", "H 2.026 0.741 1.705", "H 1.753 -1.090 -1.756", "H -0.617 -0.668 -2.072", "H 0.192 -2.936 -1.843", "H -0.349 1.597 -0.392", "H -1.634 1.609 -1.546", "H -1.838 2.479 -0.262"], "intermediate 1": ["O 0.361 2.645 0.176", "Si -0.045 1.266 -0.648", "F 1.533 1.094 -1.282", "F -0.636 1.352 -2.170", "O 0.105 -0.294 0.035", "Si 1.434 -1.335 -0.028", "F -1.614 1.349 -0.027", "O -1.904 -1.051 1.257", "H 1.279 2.928 0.054", "H 1.719 -1.732 -1.421", "H 2.610 -0.717 0.615", "H 0.993 -2.514 0.752", "H -1.016 -0.745 0.717", "H -2.576 -0.360 1.088", "H -2.244 -1.886 0.881"], "saddle 2": ["O -1.153 -0.564 1.030", "Si -0.747 -0.093 -0.509", "F 0.343 -1.501 -0.536", "F -1.857 1.193 -0.506", "O 0.546 0.876 -0.825", "Si 0.793 2.496 -1.021", "F -1.496 -0.761 -1.797", "O 0.594 -2.900 1.453", "H 0.073 -2.458 2.155", "H 2.240 2.682 -1.282", "H 0.017 3.020 -2.170", "H 0.419 3.240 0.207", "H -1.815 -0.002 1.458", "H 0.515 -2.305 0.598", "H 1.527 -2.923 1.747"], "intermediate 2": ["O -0.896 -0.619 1.423", "Si -1.310 0.572 0.018", "F -2.101 -0.640 -0.714", "F -2.158 1.383 1.135", "O 0.301 0.725 -0.181", "Si 1.342 1.499 -1.211", "F -1.720 1.663 -1.176", "O 0.885 -2.428 1.000", "H -1.635 -1.033 1.900", "H 1.105 1.054 -2.604", "H 2.711 1.126 -0.790", "H 1.166 2.966 -1.113", "H -0.195 -1.341 1.240", "H 1.765 -2.028 0.910", "H 0.739 -2.898 0.163"], "saddle 3": ["O 0.383 -1.669 -0.672", "Si 1.301 -0.500 0.148", "F 1.506 -0.589 1.768", "F 2.668 -1.473 -0.074", "O -0.133 0.456 0.308", "Si -0.324 2.052 0.674", "F 2.091 0.734 -0.593", "O -1.996 -1.211 -0.595", "H 0.836 -2.480 -0.949", "H 0.643 2.481 1.716", "H -0.141 2.903 -0.528", "H -1.706 2.230 1.180", "H -1.738 -0.348 -0.175", "H -2.402 -1.006 -1.459", "H -0.989 -1.581 -0.750"], "intermediate 3": ["O -0.333 1.906 1.055", "Si 1.025 1.038 0.734", "F 1.806 1.114 -0.686", "F 1.517 -0.193 1.667", "O -0.156 -0.168 -0.086", "Si -1.847 -0.055 -0.244", "F 2.069 2.115 1.457", "O 1.043 -2.150 -1.103", "H -0.217 2.736 1.541", "H -2.197 1.146 -1.024", "H -2.472 -0.055 1.091", "H -2.205 -1.282 -0.989", "H 0.304 -0.995 -0.512", "H 0.993 -2.151 -2.073", "H 0.670 -3.004 -0.828"], "saddle 4": ["O -0.771 -0.352 -2.195", "Si -0.871 -1.516 -1.090", "F -1.682 -2.653 -1.879", "F 0.457 -2.295 -0.682", "O 0.406 0.234 0.128", "Si 1.974 0.091 0.663", "F -1.799 -1.280 0.181", "O -1.230 1.880 1.412", "H -0.278 0.441 -1.923", "H 2.077 -0.918 1.746", "H 2.439 1.404 1.172", "H 2.794 -0.333 -0.492", "H -2.158 1.647 1.249", "H -1.146 2.794 1.096", "H -0.211 0.856 0.612"], "the products' complex": ["O 1.622 1.120 -0.809", "Si 1.126 0.083 -1.897", "F 2.224 0.040 -3.047", "F 0.985 -1.418 -1.394", "O -1.258 -0.105 0.216", "Si -1.476 -1.648 0.769", "F -0.234 0.455 -2.629", "O 0.372 1.734 1.427", "H 1.159 1.364 0.045", "H -1.900 -2.455 -0.398", "H -0.225 -2.201 1.347", "H -2.535 -1.698 1.811", "H -0.808 0.551 0.793", "H 0.848 1.514 2.245", "H 0.103 2.663 1.521"]}, "notes_on_the_results": {"doubts": ["For saddle 4: a further imaginary mode of 126i cm⁻¹ remained, though it was pushed along that mode and relaxed again."]}, "run_times": ["search by a learned potential (OrbMol-v2) plus a model of solvation (15 atoms): 1,186 s on 16 vCPUs (AMD EPYC).", "convergence of saddles, with the descents to their ends, by B3LYP-D4 in C-PCM water, in PySCF, 7 runs (15 atoms): 230 to 1,066 s each on 4 vCPUs (AMD EPYC).", "relaxation of the lowest candidates by B3LYP-D4 in C-PCM water, in PySCF, 10 runs (2 to 15 atoms): 12 to 340 s each on 4 vCPUs (AMD EPYC).", "vibrations by B3LYP-D4 in C-PCM water, in PySCF, 9 runs (15 atoms): 109 to 164 s each on 16 vCPUs (AMD EPYC, Intel Xeon).", "def2-TZVPD single points in PySCF, in four functionals in SMD water, and in ωB97M-V also in C-PCM and a vacuum, 16 runs (2 to 15 atoms): 11 to 312 s each on 4 vCPUs (AMD EPYC, Intel Xeon).", "search by a learned potential (OrbMol-v2) plus a model of solvation, 5 runs (2 to 10 atoms): 11 to 243 s each on 4 vCPUs (AMD EPYC, Intel Xeon).", "vibrations by B3LYP-D4 in C-PCM water, in PySCF, 5 runs (2 to 10 atoms): 7 to 150 s each on 4 vCPUs (AMD EPYC, Intel Xeon)."]}